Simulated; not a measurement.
{"formula": "C7H3N4I", "space_group": "P2_1", "property": "refractive index and optical absorption", "method": {"name": "r²SCAN+rVV10 by independent particles, moved to HSE06's gap, without excitons, local fields, phonons or spin–orbit coupling", "program": "dft", "known_error": "In our tests on three crystals of molecules or rare-gas atoms the refractive index was 6 to 9% too high, partly because their relaxed cells are denser than the measured ones."}, "notes": ["Local fields, which are strong in a molecule or a molecular ion, would lower the index most along its bonds, and can halve the birefringence. If p, d or f levels of I form a band edge, spin–orbit coupling mixes them, which can brighten a weak or forbidden transition, though not one that parity forbids, and can shrink the spread between polarisations.", "The onsets rest on HSE06's gap, which is too narrow in such crystals, and leave out excitons, which lower a real edge and so take back much of that error, or reverse it. In our two tests, that gap lay 0.3 and 0.4 eV above the measured edge of absorption.", "Coordinates of k are in the reciprocal axes of the conventional cell.", "The remaining notes are on the crystal's structure and ground state.", "In a crystal of molecules, the gap in r²SCAN+rVV10 was typically 35 to 45% narrower than by G₀W₀ in our tests."], "structure": {"cell": {"a": 4.292, "b": 6.9, "c": 13.168, "beta": 97.75}, "sites": [["C", "2a", 0.0119, 0, 0.271], ["C", "2a", 0.0267, 0.2507, 0.8596], ["C", "2a", 0.0865, 0.9267, 0.1771], ["C", "2a", 0.1728, 0.396, 0.6714], ["C", "2a", 0.2175, 0.1473, 0.8011], ["C", "2a", 0.3814, 0.9711, 0.8089], ["C", "2a", 0.3998, 0.8356, 0.8889], ["H", "2a", 0.0272, 0.6922, 0.0686], ["H", "2a", 0.1021, 0.1396, 0.2989], ["H", "2a", 0.2349, 0.0114, 0.1336], ["N", "2a", 0.2836, 0.2208, 0.7093], ["N", "2a", 0.4126, 0.7237, 0.9549], ["N", "2a", 0.4687, 0.449, 0.2745], ["N", "2a", 0.4769, 0.0972, 0.6651], ["I", "2a", 0.2983, 0.4913, 0.5334]], "relaxed_in": "r²SCAN+rVV10", "starting_structure": "a measured one from the Crystallography Open Database"}, "values": {"refractive_index_at_long_wavelengths": 1.95, "electronic_permittivity": 3.82, "refractive_index_at_589_nm": 2.05, "refractive_index_at_589_nm_by_polarisation": {"at 25° from a": 1.73, "along b": 2.11, "at 18° from c": 2.26}, "birefringence_at_long_wavelengths": 0.452, "birefringence_at_589_nm": 0.532, "abbe_number": 13, "onset_of_direct_absorption_at_1_per_μm_eV": 3.6, "onset_above_band_gap_eV": 0.16, "onset_of_direct_absorption_at_10_per_μm_eV": 3.66, "direct_absorption_at_589_nm_per_μm": 0, "efficiency_of_an_ideal_solar_cell_0.5_μm_thick_by_direct_absorption_percent": 0.9}, "ground_state": {"method": "r²SCAN+rVV10", "program": "dft", "energy_above_hull_meV_per_atom": 418, "magnetic_order": "none"}, "notes_on_the_results": {"notes": ["Every transition is moved up by 0.68 eV, which makes the least direct gap 3.60 eV, as in HSE06. The band gap in HSE06 is 3.44 eV, and without phonons nothing is absorbed between the two.", "The transition across r²SCAN+rVV10's least direct gap, at the zone-boundary point k = (0.5, 0, −0.5), is weak: its Kane energy 2|p|²/m is 0.89 eV, as a mean over polarisations. The first transition at that point whose mean Kane energy is 1 eV or more lies 2.21 eV higher. But absorption is strong just above that gap, so the transition across the least direct gap doesn't describe the edge.", "Some polarisation reaches 1 per μm at 3.60 eV, and at 3.71 eV all of them do, a spread of 0.11 eV. The first polarisation lies perpendicular to the ab plane and the last nearly perpendicular to the bc plane, 79° apart.", "Up to 11 eV, the mean ε₂, smoothed by 0.1 eV, has 7 peaks, of which the lowest in energy and the most prominent are 5.4 at 4.0 eV, 3.4 at 4.7 eV, 4.2 at 5.9 eV and 3.4 at 9.0 eV."]}, "run_times": {"this_property": ["HSE06 single point with band energies (30 atoms, 30 k-points, bands at 8 k-points): 30 s on 16 vCPUs (AMD EPYC).", "r²SCAN+rVV10 single point with independent-particle optics (30 atoms, 56 k-points, 28-point k-mesh for the optics, 153 bands, k·p interpolation between the k-points): 22 s on 16 vCPUs (AMD EPYC).", "r²SCAN+rVV10 single point with independent-particle optics (30 atoms, 56 k-points, 1 k-point for the optics, 46 empty bands): 19 s on 16 vCPUs (AMD EPYC).", "Together these used 19 vCPU-minutes."]}}